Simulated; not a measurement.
{"formula": "Sr2ZnN2", "space_group": "I4/mmm", "property": "point defect", "of": {"defect": "N vacancy"}, "method": {"name": "HSE06 supercell at one k-point, with the atoms held where r²SCAN left them after a search in PBEsol, and corrected for its size", "program": "VASP 6.6.1, with our DFT code for the band gap and the permittivities, and pydefect 0.10.1 for the correction", "known_error": "Seven anion vacancies' levels were 0.5 eV from measured ones on average."}, "notes": ["Charges from +3 to +1 were calculated, in a supercell of 60 atoms whose images lie 10.9 Å apart. There, at one mean-value k-point, away from Γ, VASP relaxed four defect structures with PBEsol, and then, with r²SCAN, the best at each charge that the defect held. A relaxation stops, often at its first step in the second functional, once it is predicted to gain under 4 meV more in the first or 8 meV in the second, and that gain is counted. One that runs out of steps may have up to 50 meV left. The size correction (after Kumagai and Oba) uses a static permittivity of 15.4.", "VASP then ran HSE06 on one of the defect's structures and on the perfect cell, with the atoms held. Those are the states that were stable in r²SCAN or might become so, and the hybrid hasn't tested any other charge. The valence-band top is the perfect cell's highest level, moved by r²SCAN's step from its k-point to the true top, and the gap of 1.7 eV is HSE06's by our DFT code.", "A shallow level's depth isn't the hybrid's own, since the model takes its mass and permittivity from the study in r²SCAN.", "The remaining notes are on the crystal's structure and ground state.", "The gap in r²SCAN is typically 20 to 30% too narrow, by our tests."], "caution": "Some of these results are doubtful; see the notes after them.", "values": {"host_band_gap_eV": 1.67, "stable_charges": [1, 0], "further_charges_may_be_stable": true, "transition_levels": [{"charges": "+1/0", "above_valence_band_eV": 1.65, "below_conduction_band_eV": 0.02, "kind": "shallow donor"}]}, "structure": {"cell": {"a": 3.853, "c": 12.773}, "sites": [["Sr", "4e", 0, 0, 0.3415], ["Zn", "2a", 0, 0, 0], ["N", "4e", 0, 0, 0.1425]], "relaxed_in": "r²SCAN", "starting_structure": "a measured one from the Crystallography Open Database"}, "ground_state": {"method": "r²SCAN", "program": "our DFT code", "energy_above_hull_meV_per_atom": 0, "magnetic_order": "none"}, "notes_on_the_results": {"notes": ["As the Fermi level rises through the gap, the defect's charge goes from +1 to 0. (+1/0) is shallow: no supercell had that charge, and a hydrogen-like model with a calculated band mass of 0.37 free-electron masses binds it by roughly 0.022 eV. No negative state was found to be stable in the gap.", "Counting from the valence-band top, the study from r²SCAN's energies, in the same gap, has (+1/0) shallow, about 0.022 eV from the conduction-band bottom by a hydrogen-like model.", "At a charge of +1, its nearest Zn (at first 1.82 Å away) moves about 0.1 Å inwards.", "No run was made at a charge of 0, so a deeper state there isn't ruled out. No run was made at a negative charge, since the search stops where PBEsol shows no level of the defect's own for more electrons, so such a state isn't ruled out."]}, "run_times": {"this_property": ["Our DFT code, r²SCAN single point (5 atoms, 100 k-points): 5 s on 4 vCPUs (AMD EPYC).", "Our DFT code, HSE06 single point with band energies (5 atoms, 147 k-points, bands at 3 k-points): 39 s on 16 vCPUs (AMD EPYC).", "Our DFT code, r²SCAN single point with band energies (5 atoms, 243 k-points, bands at 4 k-points): 7 s on 4 vCPUs (AMD EPYC).", "Our DFT code, r²SCAN DFPT Γ-point phonons, permittivity and Born charges with their ground state (5 atoms, 243 k-points, further k-points of its own for the field's response): 18 s on 16 vCPUs (AMD EPYC).", "pydefect, finite-size charge corrections, 6 runs: 2 s each on 4 vCPUs, summing to 12 s.", "Its runs, timed or not, include those on the perfect crystal, and the semilocal search for the defect's structures."]}}